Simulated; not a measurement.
{"formula": "Zr2Cr4Zn3C3", "space_group": "C2/c", "property": "orbital make-up of the electronic states", "method": {"name": "r²SCAN, with Löwdin's projections of the states", "program": "our DFT code", "known_error": "In our tests on 61 crystals, our DFT code and VASP agreed within 0.05 eV on a centre and 1 point on a share nine times in ten, but another choice of orbitals often changes a share by 10 to 60% of itself, and typically moves a centre by 0.1 eV, or by 0.3 for an early metal's d and 0.7 for a metal's p."}, "notes": ["Our DFT code projects the states on free atoms' orbitals, made orthogonal by Löwdin's method, and our own script averages over energy, so counts and shares are approximate.", "A shell's centre is the mean energy of the middle 80% of its filled states, over all its element's atoms, and its marks are the means around their 10% and 90% points. Its count includes its share of the bonds, so a formally empty shell has one too.", "In our tests against measurement (in arXiv:1505.05245 and arXiv:2007.11150), r²SCAN put the d states of Zn and Cd 1.6 to 3.2 eV too high.", "Energies are from the Fermi level, and states are counted down to −17 eV. A shell may have gaps between its marks, so its centre is a mean and needn't be a level. Weight in a distant band can pull a mark far out, and the centre too.", "Densities of states are of both spins, and are converged to about 5%, except beside narrow peaks and in dips. Those at the Fermi level are averaged over about 0.1 eV, so beside a steep edge they take in its tail.", "The rest of the states lies in shells that aren't named, such as most elements' outer s, or in no orbital, as between the atoms. Most metals' empty p shells aren't projected on, so their neighbours' counts and shares take in part of that weight.", "The remaining notes are on the crystal's structure and ground state.", "r²SCAN puts the magnetic metals Cr, Fe and Co too low in energy beside many of their compounds, so one that has been made can seem unstable, most of all where that element is among its competing phases.", "r²SCAN can give a metal moments that are too large, or that the real one lacks, and can choose the wrong order."], "values": {"filled_shells": {"Zr 4d": {"electrons_per_atom": 3.1, "centre_eV": -2.78, "lower_mark_eV": null, "upper_mark_eV": -0.5}, "Cr 3d": {"electrons_per_atom": 5.1, "centre_eV": -2.33, "lower_mark_eV": -5.9, "upper_mark_eV": -0.4}, "Zn 3d": {"electrons_per_atom": 9.9, "centre_eV": -7.14, "lower_mark_eV": -7.6, "upper_mark_eV": -6.7}, "C 2p": {"electrons_per_atom": 3.3, "centre_eV": -4.27, "lower_mark_eV": -5.8, "upper_mark_eV": -2.2}}, "states_at_the_fermi_level_per_eV_per_atom": 0.41, "mean_states_per_eV_per_atom_in_ranges_from_the_fermi_level": {"−1.5 to 0 eV": 0.71, "−0.3 to 0 eV": 0.52, "0 to 0.3 eV": 0.33, "0 to 1.5 eV": 0.5}, "shares_at_the_fermi_level_percent": {"Cr 3d": 60, "Zr 4d": 18, "C 2p": 7, "Zn 3d": 1, "the rest": 14}, "states_at_the_fermi_level_per_eV_per_atom_of_its_element": {"Zr 4d": 0.45, "Cr 3d": 0.73, "Zn 3d": 0.015, "C 2p": 0.12}}, "structure": {"cell": {"a": 9.014, "b": 5.197, "c": 13.285, "beta": 103.27}, "sites": [["Zr", "8f", 0.0421, 0.08, 0.8878], ["Cr", "8f", 0.1089, 0.4082, 0.0754], ["Cr", "8f", 0.2287, 0.4206, 0.4245], ["Zn", "4e", 0, 0.4308, 0.25], ["Zn", "8f", 0.2439, 0.1591, 0.2516], ["C", "4c", 0.25, 0.25, 0], ["C", "8f", 0.0856, 0.2575, 0.5001]], "relaxed_in": "r²SCAN", "starting_structure": "a calculated one from the Open Quantum Materials Database"}, "ground_state": {"method": "r²SCAN", "program": "our DFT code", "energy_above_hull_meV_per_atom": 34, "magnetic_order": "antiferromagnetic"}, "notes_on_the_results": {"notes": ["Part of Zr 4d lies far down, among the s bands, which pull its lower mark down to −7.8 eV, so that isn't given as a value.", "Within 1.5 eV of the Fermi level the density of states, per eV and atom and averaged over about 0.1 eV, is highest (0.83) at −0.55 eV. It stays above half of that from −2.28 to −0.03 eV, which reaches beyond those 1.5 eV. Within 1.5 eV of the Fermi level it is lowest (0.31) at +0.30 eV."]}, "run_times": {"this_property": ["Our DFT code, r²SCAN single point with density of states (24 atoms, 8×8×8 k-mesh, 15×15×15 k-mesh for the density of states, spin-polarised): 21 min on 16 vCPUs (AMD EPYC)."]}}